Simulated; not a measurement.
{"formula": "Ta2NbFe3", "space_group": "P4/mmm", "property": "plasma frequency and Fermi velocity", "method": {"name": "r²SCAN", "program": "The DFT code and BoltzTraP2 26.3.1", "known_error": "In our tests on 28 metals, its plasma frequencies missed the measured ones by 13% in the median and were mostly too high, most of all in the magnets Fe and FeSn, at 1.7 and 2.6 times the measured."}, "notes": ["BoltzTraP2 interpolated the bands from 3641 irreducible k-points. The sums over the Fermi surface are at 300 K, without spin–orbit coupling. The plasma frequency is Drude's, unscreened. All electrons are taken to have one mean free path λ, which isn't calculated. Correlations that make electrons heavier are left out.", "These are the figures of the magnetic order that is given, and can change much with that order.", "The remaining notes are on the crystal's structure and ground state.", "r²SCAN puts the magnetic metals Cr, Fe and Co too low in energy beside many of their compounds, so one that has been made can seem unstable, most of all where that element is among its competing phases.", "r²SCAN can give a metal moments that are too large, or that the real one lacks, and can choose the wrong order."], "structure": {"cell": {"a": 3.066, "c": 9.208}, "sites": [["Ta", "2g", 0, 0, 0.3337], ["Nb", "1a", 0, 0, 0], ["Fe", "1d", 0.5, 0.5, 0.5], ["Fe", "2h", 0.5, 0.5, 0.1696]], "relaxed_in": "r²SCAN", "starting_structure": "a calculated one from the Alexandria database"}, "values": {"plasma_frequency_eV": 5.09, "rms_fermi_velocity_1e5_m_per_s": 4.6, "resistivity_times_mean_free_path_1e-16_ohm_m2": 9.33, "lowest_plasma_frequency_eV": 4.78, "highest_plasma_frequency_eV": 5.24, "resistivity_times_mean_free_path_along_best_axis_1e-16_ohm_m2": 8.73, "resistivity_times_mean_free_path_along_worst_axis_1e-16_ohm_m2": 10.8, "spin_polarisation_of_current_percent": 49}, "ground_state": {"method": "r²SCAN", "program": "dft", "energy_above_hull_meV_per_atom": 63, "magnetic_order": "ferromagnetic"}, "notes_on_the_results": {"notes": ["The plasma frequency is 5.24 eV in the ab plane and 4.78 along c, with a root mean square of 5.09.", "The resistivity times λ is 8.73 × 10⁻¹⁶ Ω m² in the ab plane and 10.8 along c, with a harmonic mean of 9.33.", "The mean plasma frequency is 4.40 eV for the majority spin and 2.56 eV for the minority spin, which add in squares. In these sums the two spins have 0.56 and 0.12 states per eV and atom, with root-mean-square velocities of 4.38 and 5.52 × 10⁵ m/s. With one relaxation time, the current's spin polarisation is 49%, in favour of the majority spin."]}, "run_times": {"this_property": ["r²SCAN single point with band energies (6 atoms, 1,024 k-points, bands at 98 k-points, spin-polarised): 30 s on 4 vCPUs (AMD EPYC).", "r²SCAN single point with band energies, 13 runs (6 atoms, 1,024 k-points, spin-polarised): from 13 s (bands at 216 k-points) to 37 s (bands at 528 k-points) on 16 vCPUs, summing to 4.0 min.", "BoltzTraP2, band interpolation and Boltzmann transport, 4 runs (6 atoms): from 6 s (12 bands, 98 irreducible k-points) to 22 s (15 bands, 1,397 irreducible k-points) on 4 vCPUs (AMD EPYC), summing to 47 s.", "BoltzTraP2, band interpolation and Boltzmann transport (6 atoms, 15 bands, 3,641 irreducible k-points): 91 s on 32 vCPUs (AMD EPYC).", "Together these used 2.0 vCPU-hours."]}}